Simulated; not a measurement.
{"conductor": "Ru (hcp)", "boundary": "(10-11)[1-210] symmetric tilt boundary", "disorientation_deg": 58, "guest": "Ag", "series": ["The resistance that guests add to the (10-11)[1-210] symmetric tilt boundary of Ru (hcp)", "The resistance that Ag adds to conductors' grain boundaries"], "method": "Landauer transmission at zero bias between two semi-infinite perfect crystals, from plane-wave PAW DFT in our DFT code, in r²SCAN, PBEsol and LAK (the meta-GGA of Lebeda, Aschebrock and Kümmel), all on one structure. The junction's potential comes from a slab of 46 atoms, with about 15 Å or more of each crystal, k-points that span 38 Å or more, a Gaussian smearing of 0.1 eV and no search for lower electronic states. Each crystal's potential comes from a bulk run of its own. The plane waves fade out smoothly around 450 eV in r²SCAN, 360 eV in PBEsol and 570 eV in LAK. The conductance per area, G, is averaged over the electrons' energies at 300 K, with the atoms at rest, and is summed over 1,626 inequivalent k-points in r²SCAN, which the program refined. With G₁ and G₂ the perfect crystals' ballistic conductances, the specific resistance is 1/G − (1/G₁ + 1/G₂)/2, a formula that takes the arriving electrons' directions to be randomised. 1 fΩ m² is 10⁻¹⁵ Ω m². Those sizes and methods are of the cell with 7.6 guests per nm². The clean boundary has the same cutoffs, in its own repeat.", "structure_found_by": "The clean boundary is flat, ordered and at 0 K. 1,969 trials on interatomic potentials, ranked by the learned potential PET-MAD, proposed its forms. r²SCAN relaxed the best in a periodic bicrystal, whose boundaries are about 14 Å apart, and this is the lowest that ended soundly, or the simplest that ties with it. It was then set between two perfect crystals at r²SCAN's lattice, which were held at the offset of that bicrystal's grains, and r²SCAN relaxed the 19 Å between them again, in a slab with about 7 Å or more of each. At 1.52 guests per nm², a learned potential proposed the guest's sites, r²SCAN relaxed 4 of them, and the lowest sound one was taken. Each denser cell starts from that site in a smaller repeat, with no new search, so it needn't be the lowest form at its coverage, and whether it would form wasn't calculated. Every cell was relaxed as a bicrystal with guests at one of its two boundaries, whose grains could part and slide, and then between perfect crystals as the clean one was. The guests are an ordered array, and not a random one. The dilute guest had no moment over 0.1 μB, so no cell has spin.", "tests": "On 15 ordered grain boundaries in 11 conductors, 25 Å of each crystal in the slab changed the resistance by at most 0.5%. Relaxing a region about 10 Å thicker around each of those boundaries changed its resistance by at most 2%. As a second code, SIESTA with TBtrans repeated 200 of our smaller ordered boundaries in PBEsol, on the same structures and by the same formula. Of those, 95 had a guest, and 183 were drawn at random. It gave no result on 2 more. Our DFT code's whole resistance differed from SIESTA's by a median 1.3%, and by at most 20%. In seven null tests, in which the guest was the host's own atom in a shaken supercell, the resistance came within 1.5% of the clean boundary's, and our margin for a real change is twice that. Without the refined run, what the guests add in the main method moved by a median 0.2% of the clean boundary's resistance, and by at most 3%, in 51 cells of 19 cases. A null test at copper's coherent twin was then 3.6% off, so without that run the margin is 7% at a boundary that reflects under a tenth.", "lab_check": "We found no usable measurement of what a known amount of an impurity adds to a boundary's resistance. On elemental metals' clean boundaries this method missed its lab check, as in earlier studies, since real polycrystals resisted up to several times as much.", "the_dilute_site": {"about": "In r²SCAN, PBEsol and RPBE, on r²SCAN's structures, scaled to each method's lattice, at a fixed length and at 0 K. A negative energy favours the boundary over the guest's lowest site in the bulk. In 20 tests, twice the area moved such an energy by about 0.04 eV on average (3 to 6% of the mean size), and by 0.2 eV at most. The lab check above isn't of these energies.", "sort": "in place of Ru", "distance_from_the_boundary's_plane_A": 0.0}, "by_coverage": [{"guests_per_nm2": 1.52, "guests'_spacing_along_their_rows_and_between_those_A": [8.3, 7.9], "doubts": ["Some of these results are doubtful; see the notes after them."], "results": {"r²SCAN": {"specific_resistance_fOhm_m2": 0.422, "conductance_per_fOhm_m2": 0.9635, "perfect_crystal's_ballistic_conductance_per_fOhm_m2": 1.62, "percent_of_channels_reflected": 40.7, "program's_estimate_of_the_k_sum's_error_in_the_conductance_percent": 0.8}, "PBEsol": {"specific_resistance_fOhm_m2": 0.421, "conductance_per_fOhm_m2": 0.9616, "perfect_crystal's_ballistic_conductance_per_fOhm_m2": 1.62, "percent_of_channels_reflected": 40.5, "program's_estimate_of_the_k_sum's_error_in_the_conductance_percent": 0.8}, "LAK": {"specific_resistance_fOhm_m2": 0.427, "conductance_per_fOhm_m2": 0.9602, "perfect_crystal's_ballistic_conductance_per_fOhm_m2": 1.63, "percent_of_channels_reflected": 41.0, "program's_estimate_of_the_k_sum's_error_in_the_conductance_percent": 0.9}}, "clean_boundary's_specific_resistance_fOhm_m2": {"r²SCAN": 0.284, "PBEsol": 0.284, "LAK": 0.288}, "added_resistance_fOhm_m2": {"r²SCAN": 0.138, "PBEsol": 0.138, "LAK": 0.139}, "added_as_percent_of_the_clean": {"r²SCAN": 48, "PBEsol": 48, "LAK": 48}, "agreement": "All 3 methods with a value have it raise the resistance, by 48%.", "in_r²SCAN": {"guest's_neighbours_within_1.25_times_its_shortest_bonds_A": {"Ru": [2.65, 2.66, 2.66, 2.76, 2.76, 2.79, 2.79, 2.79, 2.79, 2.92, 2.92, 2.92, 2.92]}, "widening_over_the_clean_boundary_A": 0.03, "grains'_slide_from_the_start_A": 0.0, "largest_change_in_a_distance_under_3.5_A_from_the_start_A": 0.01, "guest's_Bader_charge_e": -0.09}, "notes_on_the_results": {"doubts": ["In r²SCAN and PBEsol and LAK this cell or the clean one lacks the second, refined self-consistent run, so their difference is less sure."]}}, {"guests_per_nm2": 2.53, "guests'_spacing_along_their_rows_and_between_those_A": [6.3, 6.2], "doubts": ["Some of these results are doubtful; see the notes after them."], "results": {"r²SCAN": {"specific_resistance_fOhm_m2": 0.467, "conductance_per_fOhm_m2": 0.9229, "perfect_crystal's_ballistic_conductance_per_fOhm_m2": 1.62, "percent_of_channels_reflected": 43.1, "program's_estimate_of_the_k_sum's_error_in_the_conductance_percent": 0.7}, "PBEsol": {"specific_resistance_fOhm_m2": 0.466, "conductance_per_fOhm_m2": 0.9218, "perfect_crystal's_ballistic_conductance_per_fOhm_m2": 1.62, "percent_of_channels_reflected": 42.9, "program's_estimate_of_the_k_sum's_error_in_the_conductance_percent": 0.7}, "LAK": {"specific_resistance_fOhm_m2": 0.474, "conductance_per_fOhm_m2": 0.919, "perfect_crystal's_ballistic_conductance_per_fOhm_m2": 1.63, "percent_of_channels_reflected": 43.5, "program's_estimate_of_the_k_sum's_error_in_the_conductance_percent": 0.7}}, "clean_boundary's_specific_resistance_fOhm_m2": {"r²SCAN": 0.284, "PBEsol": 0.284, "LAK": 0.288}, "added_resistance_fOhm_m2": {"r²SCAN": 0.183, "PBEsol": 0.182, "LAK": 0.186}, "added_as_percent_of_the_clean": {"r²SCAN": 64, "PBEsol": 64, "LAK": 65}, "agreement": "All 3 methods with a value have it raise the resistance, by 64% to 65%.", "in_r²SCAN": {"guest's_neighbours_within_1.25_times_its_shortest_bonds_A": {"Ru": [2.63, 2.65, 2.65, 2.76, 2.76, 2.8, 2.8, 2.8, 2.8, 2.92, 2.92, 2.92, 2.92]}, "widening_over_the_clean_boundary_A": 0.06, "grains'_slide_from_the_start_A": 0.0, "largest_change_in_a_distance_under_3.5_A_from_the_start_A": 0.14, "guest's_Bader_charge_e": -0.09}, "notes_on_the_results": {"doubts": ["In r²SCAN and PBEsol and LAK this cell or the clean one lacks the second, refined self-consistent run, so their difference is less sure."]}}, {"guests_per_nm2": 7.6, "guests'_spacing_along_their_rows_and_between_those_A": [2.7, 4.9], "doubts": ["Some of these results are doubtful; see the notes after them."], "results": {"r²SCAN": {"specific_resistance_fOhm_m2": 0.667, "conductance_per_fOhm_m2": 0.7799, "perfect_crystal's_ballistic_conductance_per_fOhm_m2": 1.63, "percent_of_channels_reflected": 52.0, "program's_estimate_of_the_k_sum's_error_in_the_conductance_percent": 0.7}, "PBEsol": {"specific_resistance_fOhm_m2": 0.666, "conductance_per_fOhm_m2": 0.7787, "perfect_crystal's_ballistic_conductance_per_fOhm_m2": 1.62, "percent_of_channels_reflected": 51.9, "program's_estimate_of_the_k_sum's_error_in_the_conductance_percent": 0.7}, "LAK": {"specific_resistance_fOhm_m2": 0.674, "conductance_per_fOhm_m2": 0.7763, "perfect_crystal's_ballistic_conductance_per_fOhm_m2": 1.63, "percent_of_channels_reflected": 52.3, "program's_estimate_of_the_k_sum's_error_in_the_conductance_percent": 0.7}}, "clean_boundary's_specific_resistance_fOhm_m2": {"r²SCAN": 0.284, "PBEsol": 0.284, "LAK": 0.288}, "added_resistance_fOhm_m2": {"r²SCAN": 0.383, "PBEsol": 0.383, "LAK": 0.386}, "added_as_percent_of_the_clean": {"r²SCAN": 134, "PBEsol": 135, "LAK": 134}, "agreement": "All 3 methods with a value have it raise the resistance, by 134% to 135%.", "in_r²SCAN": {"guest's_neighbours_within_1.25_times_its_shortest_bonds_A": {"Ru": [2.58, 2.66, 2.66, 2.89, 2.89, 2.89, 2.89, 2.93, 2.93, 2.93, 2.93], "Ag": [2.7, 2.7]}, "widening_over_the_clean_boundary_A": 0.16, "grains'_slide_from_the_start_A": 0.01, "largest_change_in_a_distance_under_3.5_A_from_the_start_A": 0.1, "guest's_Bader_charge_e": -0.04}, "notes_on_the_results": {"doubts": ["In r²SCAN and PBEsol and LAK this cell or the clean one lacks the second, refined self-consistent run, so their difference is less sure."]}}], "the_boundary": {"about": "In r²SCAN, for the clean boundary in the periodic bicrystal. A bond joins atoms within 3.24 Å. An atom is disturbed if its neighbours lie, as a root mean square, over a tenth of the shortest bond from their places in either grain.", "lattice_constants_A": [2.704, 2.704, 4.262], "energy_J_m2": 0.591, "excess_volume_A3_per_A2": 0.06, "repeat's_area_A2": 13.2, "the_boundary's_plane_is": "a mirror", "disturbed_atoms_per_nm2": 15.2, "net_bonds_missing_per_nm2": 0.0, "shortest_distances_A": {"bicrystal": {"Ru–Ru": 2.53}, "bulk": {"Ru–Ru": 2.64}}}, "structure_at_7.6_guests_per_nm2": {"guest's_place_among_the_atoms_between_counted_from_0": 9, "repeat_in_the_plane_A": [[2.7041, 0.0, 0.0], [-1.352, 4.8633, 0.0]], "lower_crystal": {"fills_the_heights_below_A": 5.164, "vectors_A": [[-2.7041, 0.0, 0.0], [-1.3521, -4.8633, 0.0], [1.352, 1.1277, 2.0524]], "atoms_A": [["Ru", -2.031, 5.62, 6.362], ["Ru", -0.679, 4.128, 8.072]]}, "atoms_between_A": [["Ru", 0.673, 3.004, 6.019], ["Ru", 2.025, 0.759, 6.364], ["Ru", -0.679, 4.136, 8.067], ["Ru", 0.673, 1.891, 8.416], ["Ru", 2.025, 0.395, 10.153], ["Ru", -0.679, 3.013, 10.449], ["Ru", 0.673, 1.506, 12.14], ["Ru", 0.673, 4.166, 12.52], ["Ru", 0.673, 0.276, 14.513], ["Ag", -0.679, 2.562, 14.513], ["Ru", 0.673, 4.166, 16.507], ["Ru", 0.673, 1.506, 16.886], ["Ru", -0.679, 3.013, 18.578], ["Ru", 2.025, 0.396, 18.873], ["Ru", 0.673, 1.891, 20.61], ["Ru", -0.679, 4.136, 20.96], ["Ru", 2.025, 0.76, 22.662], ["Ru", 0.673, 3.004, 23.008]], "upper_crystal": {"fills_the_heights_above_A": 23.862, "vectors_A": [[2.7041, 0.0, 0.0], [1.3521, 4.8633, 0.0], [-1.352, -1.1277, 2.0524]], "atoms_A": [["Ru", -0.679, 4.129, 20.954], ["Ru", -2.031, 5.62, 22.665]]}}, "run_times": ["r²SCAN relaxation between two leads, in our DFT code, 2 runs (30 atoms): 27 to 208 s each on 16 vCPUs (AMD EPYC, Intel Xeon Platinum 8488C).", "r²SCAN relaxation of a bicrystal and its third vector, in our DFT code, 2 runs (84 to 140 atoms): 78 to 241 s each on 32 vCPUs (AMD EPYC, Intel Xeon).", "r²SCAN relaxation of a bicrystal and its third vector, in our DFT code, 2 runs (84 to 140 atoms): 11 to 19 s each on one H200.", "r²SCAN relaxation between two leads, in our DFT code, 2 runs (90 to 150 atoms): 156 to 336 s each on 32 vCPUs (Intel Xeon).", "r²SCAN transmission in our DFT code, 2 runs (138 to 230 atoms): 124 to 289 s each on one H100.", "PBEsol transmission in our DFT code, 2 runs (138 to 230 atoms): 131 to 239 s each on one H100.", "LAK transmission in our DFT code, 2 runs (138 to 230 atoms): 140 to 309 s each on one H100.", "r²SCAN transmission in our DFT code, 2 runs (46 atoms): 617 to 2,865 s each on 16 vCPUs (Intel Xeon, Intel Xeon Platinum 8488C).", "PBEsol transmission in our DFT code, 2 runs (46 atoms): 540 to 1,214 s each on 16 vCPUs (AMD EPYC, AMD EPYC 9755).", "LAK transmission in our DFT code, 2 runs (46 atoms): 641 to 955 s each on 16 vCPUs (Intel Xeon).", "r²SCAN relaxation of a bicrystal and its third vector, in our DFT code, 2 runs (28 atoms): 25 to 295 s each on 16 vCPUs (AMD EPYC, Intel Xeon)."]}